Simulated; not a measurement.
{"formula": "RbLaSi(CN2)4", "space_group": "I-4", "property": "infrared spectrum", "method": {"name": "r²SCAN, from the harmonic vibrations at Γ and the Born charges", "program": "dft", "known_error": "In our tests of r²SCAN on 200 measured infrared and Raman lines of 41 crystals, half of the frequencies were within 1.6% and nine in ten within 7%, soft ones worst, but no intensity was compared with a measurement."}, "notes": ["By symmetry, the optical modes are 9A, seen in Raman spectra alone; and 11B + 11E, seen in both Raman and infrared spectra.", "Only a few kinds of bond are examined in naming a mode's motion, so it may also stretch others.", "The lines are at their harmonic, transverse frequencies. Stability away from Γ wasn't calculated. Intensities are areas, averaged over directions and for a mole of the formula as it's written. A relative one has the largest as 100, and is null where symmetry forbids the line. Brackets give the direction of the field that is absorbed. Only the main shares of the kinetic energy are given.", "The remaining notes are on the crystal's structure and ground state.", "The gap in r²SCAN is typically 20 to 30% too narrow, by our tests."], "caution": "Some of these results are doubtful; see the notes after them.", "structure": {"cell": {"a": 8.516, "c": 6.865}, "sites": [["Rb", "2a", 0, 0, 0], ["La", "2c", 0, 0.5, 0.25], ["Si", "2d", 0, 0.5, 0.75], ["C", "8g", 0.1896, 0.2759, 0.632], ["N", "8g", 0.0956, 0.6222, 0.9089], ["N", "8g", 0.1566, 0.7446, 0.3338]], "relaxed_in": "r²SCAN", "starting_structure": "a calculated one from the Materials Project"}, "values": {"infrared_active_lines": 22, "strongest_line_cm-1": 2176, "its_intensity_km_per_mol": 11163, "total_intensity_km_per_mol": 17424, "highest_polar_longitudinal_frequency_cm-1": 2256, "lines": [{"frequency_cm-1": 28, "symmetry": "B (∥ c)", "relative_intensity": 0, "raman_active": true, "kinetic_energy": "Rb 78%"}, {"frequency_cm-1": 51, "symmetry": "E (⊥ c)", "relative_intensity": 0, "raman_active": true, "kinetic_energy": "Rb 75%"}, {"frequency_cm-1": 91, "symmetry": "E (⊥ c)", "relative_intensity": 0, "raman_active": true, "kinetic_energy": "N 69%", "motion": "bends SiC₄N₈ groups"}, {"frequency_cm-1": 97, "symmetry": "A", "relative_intensity": null, "raman_active": true, "kinetic_energy": "N 74%, C 26%", "motion": "turns SiC₄N₈ groups"}, {"frequency_cm-1": 118, "symmetry": "E (⊥ c)", "relative_intensity": 0, "raman_active": true, "kinetic_energy": "N 58%, C 22%, La 18%", "motion": "turns SiC₄N₈ groups"}, {"frequency_cm-1": 124, "symmetry": "B (∥ c)", "relative_intensity": 0, "raman_active": true, "kinetic_energy": "N 72%, C 22%", "motion": "bends SiC₄N₈ groups"}, {"frequency_cm-1": 148, "symmetry": "A", "relative_intensity": null, "raman_active": true, "kinetic_energy": "N 83%, C 17%", "motion": "bends SiC₄N₈ groups"}, {"frequency_cm-1": 163, "symmetry": "B (∥ c)", "relative_intensity": 2, "raman_active": true, "kinetic_energy": "N 51%, La 36%"}, {"frequency_cm-1": 188, "symmetry": "E (⊥ c)", "relative_intensity": 2, "raman_active": true, "kinetic_energy": "N 68%, La 17%"}, {"frequency_cm-1": 196, "symmetry": "A", "relative_intensity": null, "raman_active": true, "kinetic_energy": "N 97%", "motion": "bends SiC₄N₈ groups"}, {"frequency_cm-1": 217, "symmetry": "B (∥ c)", "relative_intensity": 0, "raman_active": true, "kinetic_energy": "N 61%, Si 20%, La 16%", "motion": "bends SiC₄N₈ groups"}, {"frequency_cm-1": 232, "symmetry": "E (⊥ c)", "relative_intensity": 5, "raman_active": true, "kinetic_energy": "N 70%", "motion": "bends SiC₄N₈ groups"}, {"frequency_cm-1": 289, "symmetry": "B (∥ c)", "relative_intensity": 0, "raman_active": true, "kinetic_energy": "N 91%", "motion": "bends SiC₄N₈ groups"}, {"frequency_cm-1": 304, "symmetry": "A", "relative_intensity": null, "raman_active": true, "kinetic_energy": "N 72%, C 28%", "motion": "bends SiC₄N₈ groups"}, {"frequency_cm-1": 371, "symmetry": "B (∥ c)", "relative_intensity": 0, "raman_active": true, "kinetic_energy": "N 60%, C 26%", "motion": "bends SiC₄N₈ groups"}, {"frequency_cm-1": 377, "symmetry": "E (⊥ c)", "relative_intensity": 4, "raman_active": true, "kinetic_energy": "N 58%, C 23%, Si 19%", "motion": "bends SiC₄N₈ groups"}, {"frequency_cm-1": 546, "symmetry": "A", "relative_intensity": null, "raman_active": true, "kinetic_energy": "C 64%, N 36%", "motion": "bends SiC₄N₈ groups"}, {"frequency_cm-1": 598, "symmetry": "B (∥ c)", "relative_intensity": 0, "raman_active": true, "kinetic_energy": "C 68%, N 19%", "motion": "bends SiC₄N₈ groups"}, {"frequency_cm-1": 607, "symmetry": "A", "relative_intensity": null, "raman_active": true, "kinetic_energy": "C 69%, N 31%", "motion": "bends SiC₄N₈ groups"}, {"frequency_cm-1": 610, "symmetry": "E (⊥ c)", "relative_intensity": 1, "raman_active": true, "kinetic_energy": "C 69%, N 31%", "motion": "bends SiC₄N₈ groups"}, {"frequency_cm-1": 617, "symmetry": "B (∥ c)", "relative_intensity": 0, "raman_active": true, "kinetic_energy": "C 67%, N 30%", "motion": "bends SiC₄N₈ groups"}, {"frequency_cm-1": 630, "symmetry": "E (⊥ c)", "relative_intensity": 6, "raman_active": true, "kinetic_energy": "C 56%, Si 27%, N 17%", "motion": "bends SiC₄N₈ groups"}, {"frequency_cm-1": 733, "symmetry": "A", "relative_intensity": null, "raman_active": true, "kinetic_energy": "N 76%, C 24%", "motion": "stretches Si–N symmetrically"}, {"frequency_cm-1": 776, "symmetry": "E (⊥ c)", "relative_intensity": 10, "raman_active": true, "kinetic_energy": "N 61%, Si 28%", "motion": "stretches Si–N antisymmetrically"}, {"frequency_cm-1": 820, "symmetry": "B (∥ c)", "relative_intensity": 6, "raman_active": true, "kinetic_energy": "N 51%, Si 41%", "motion": "stretches Si–N antisymmetrically"}, {"frequency_cm-1": 1330, "symmetry": "E (⊥ c)", "relative_intensity": 12, "raman_active": true, "kinetic_energy": "N 96%", "motion": "stretches C–N"}, {"frequency_cm-1": 1356, "symmetry": "A", "relative_intensity": null, "raman_active": true, "kinetic_energy": "N 99%", "motion": "stretches C–N"}, {"frequency_cm-1": 1357, "symmetry": "B (∥ c)", "relative_intensity": 0, "raman_active": true, "kinetic_energy": "N 97%", "motion": "stretches C–N"}, {"frequency_cm-1": 2172, "symmetry": "B (∥ c)", "relative_intensity": 3, "raman_active": true, "kinetic_energy": "C 68%, N 32%", "motion": "stretches C–N"}, {"frequency_cm-1": 2176, "symmetry": "E (⊥ c)", "relative_intensity": 100, "raman_active": true, "kinetic_energy": "C 69%, N 31%", "motion": "stretches C–N"}, {"frequency_cm-1": 2192, "symmetry": "A", "relative_intensity": null, "raman_active": true, "kinetic_energy": "C 68%, N 32%", "motion": "stretches C–N"}]}, "ground_state": {"method": "r²SCAN", "program": "dft", "energy_above_hull_meV_per_atom": 23, "magnetic_order": "none"}, "notes_on_the_results": {"notes": ["The Born charges, as means over directions and each element's atoms, are 1.21 for Rb, 4.70 for La, 3.69 for Si, 1.46 for C and −1.93 for N. A line's dipole needn't follow from the mean Born charges, since their principal values run from 0.02 to 4.30 for C and from −4.13 to −0.62 for N.", "The stiffness against its softest strain is too small, or too uncertain, to tell whether the structure is mechanically stable."]}, "run_times": {"this_property": ["r²SCAN DFPT Γ-point phonons, permittivity and Born charges with their ground state (15 atoms, 45 k-points, further k-points of its own for the field's response): 26 s on 16 vCPUs (AMD EPYC)."]}}